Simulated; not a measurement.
{"series": "Core levels of the products of the adsorption of HCOOH on H-ended Si", "what_changes": "the face", "about": "These values are gathered from the members' own records, and the series may have further members that aren't given here. A pair of members is compared in the methods that have both. The methods disagree on it if two put it in opposite orders, each by more than any stated margin, and it's otherwise too close to tell if one is within that margin. Signs are counted likewise. A percentage is null where the mean size is within the margin. Agreement between methods doesn't show that they're right.", "quantities": [{"quantity": "O 1s binding energy from the clean face's vacuum level, in eV", "methods_and_checks": ["Plane-wave PAW DFT in VASP 6.6.1, as the difference of total energies with and without a core hole, corrected on a surface for the hole's periodic images. Each functional takes the same structure, which r²SCAN+rVV10 in our DFT code relaxed, mostly from a learned potential's proposal. Each element's binding energies are tied to one measured line, so the functionals' agreement on their size shows little, and it's their changes between members that test them. The runs have a frozen core, and on our test molecules r²SCAN's 2p shifts of Al, Si, P and S were on average 6 to 7% larger than all-electron PySCF's, by up to 0.6 eV, and some metals' were off by as large a share or more. A small shift whose initial- and final-state parts nearly cancel can be off by a larger one. A member with unlike atoms of an element gives the sort that its note names. Unless the quantity names an element, that atom can be of another element from one member to the next, as the one that binds comes first. Outside metals each face has its own zero, its vacuum level, so a change of binding energy between faces includes that of their potentials, and spectra wouldn't show it as it stands. Members can differ in their site and coverage, and their own records have the known errors."], "members": [{"member": "Si(100)-(2×1), with one H on each dimer atom", "note": "1s of O in CH3O2, bonded to C, and to Si of the surface", "r²SCAN": 536.49, "HSE06": 536.43, "PBEsol": 536.53}, {"member": "Si(110), with one H on each top Si atom", "note": "1s of O in CH3O2, bonded to C, and to Si of the surface", "r²SCAN": 536.42, "HSE06": 536.38, "PBEsol": 536.48}], "agreement": {"margin": 0.1, "all methods": {"on_each_member's_sign": {"agree": 2, "disagree": 0}, "on_each_pair's_order": {"agree": 0, "disagree": 0, "too_close_to_tell": 1}}, "HSE06 against r²SCAN": {"on_each_member's_sign": {"agree": 2, "disagree": 0}, "on_each_pair's_order": {"agree": 0, "disagree": 0, "too_close_to_tell": 1}, "mean_difference": -0.05, "mean_absolute_difference_as_percent_of_the_mean_size": 0.0, "mean_absolute_difference_in_changes_between_members_as_percent_of_their_mean_size": null}, "PBEsol against r²SCAN": {"on_each_member's_sign": {"agree": 2, "disagree": 0}, "on_each_pair's_order": {"agree": 0, "disagree": 0, "too_close_to_tell": 1}, "mean_difference": 0.05, "mean_absolute_difference_as_percent_of_the_mean_size": 0.0, "mean_absolute_difference_in_changes_between_members_as_percent_of_their_mean_size": null}}}, {"quantity": "shift from free HCOOH's O bonded to C, in eV", "methods_and_checks": ["Plane-wave PAW DFT in VASP 6.6.1, as the difference of total energies with and without a core hole, corrected on a surface for the hole's periodic images. Each functional takes the same structure, which r²SCAN+rVV10 in our DFT code relaxed, mostly from a learned potential's proposal. Each element's binding energies are tied to one measured line, so the functionals' agreement on their size shows little, and it's their changes between members that test them. The runs have a frozen core, and on our test molecules r²SCAN's 2p shifts of Al, Si, P and S were on average 6 to 7% larger than all-electron PySCF's, by up to 0.6 eV, and some metals' were off by as large a share or more. A small shift whose initial- and final-state parts nearly cancel can be off by a larger one. A member with unlike atoms of an element gives the sort that its note names. Unless the quantity names an element, that atom can be of another element from one member to the next, as the one that binds comes first. Outside metals each face has its own zero, its vacuum level, so a change of binding energy between faces includes that of their potentials, and spectra wouldn't show it as it stands. Members can differ in their site and coverage, and their own records have the known errors."], "members": [{"member": "Si(100)-(2×1), with one H on each dimer atom", "note": "1s of O in CH3O2, bonded to C, and to Si of the surface; counted from free HCOOH's O bonded to C", "HSE06": -2.44, "PBEsol": -2.44}, {"member": "Si(110), with one H on each top Si atom", "note": "1s of O in CH3O2, bonded to C, and to Si of the surface; counted from free HCOOH's O bonded to C", "HSE06": -2.5, "PBEsol": -2.48}]}, {"quantity": "C 1s binding energy from the clean face's vacuum level, in eV", "methods_and_checks": ["Plane-wave PAW DFT in VASP 6.6.1, as the difference of total energies with and without a core hole, corrected on a surface for the hole's periodic images. Each functional takes the same structure, which r²SCAN+rVV10 in our DFT code relaxed, mostly from a learned potential's proposal. Each element's binding energies are tied to one measured line, so the functionals' agreement on their size shows little, and it's their changes between members that test them. The runs have a frozen core, and on our test molecules r²SCAN's 2p shifts of Al, Si, P and S were on average 6 to 7% larger than all-electron PySCF's, by up to 0.6 eV, and some metals' were off by as large a share or more. A small shift whose initial- and final-state parts nearly cancel can be off by a larger one. A member with unlike atoms of an element gives the sort that its note names. Unless the quantity names an element, that atom can be of another element from one member to the next, as the one that binds comes first. Outside metals each face has its own zero, its vacuum level, so a change of binding energy between faces includes that of their potentials, and spectra wouldn't show it as it stands. Members can differ in their site and coverage, and their own records have the known errors."], "members": [{"member": "Si(100)-(2×1), with one H on each dimer atom", "note": "1s of C in CH3O2, bonded to 2 H and 2 O", "r²SCAN": 292.6, "HSE06": 292.64, "PBEsol": 292.45}, {"member": "Si(110), with one H on each top Si atom", "note": "1s of C in CH3O2, bonded to 2 H and 2 O", "r²SCAN": 292.63, "HSE06": 292.67, "PBEsol": 292.5}], "agreement": {"margin": 0.1, "all methods": {"on_each_member's_sign": {"agree": 2, "disagree": 0}, "on_each_pair's_order": {"agree": 0, "disagree": 0, "too_close_to_tell": 1}}, "HSE06 against r²SCAN": {"on_each_member's_sign": {"agree": 2, "disagree": 0}, "on_each_pair's_order": {"agree": 0, "disagree": 0, "too_close_to_tell": 1}, "mean_difference": 0.04, "mean_absolute_difference_as_percent_of_the_mean_size": 0.0, "mean_absolute_difference_in_changes_between_members_as_percent_of_their_mean_size": null}, "PBEsol against r²SCAN": {"on_each_member's_sign": {"agree": 2, "disagree": 0}, "on_each_pair's_order": {"agree": 0, "disagree": 0, "too_close_to_tell": 1}, "mean_difference": -0.14, "mean_absolute_difference_as_percent_of_the_mean_size": 0.0, "mean_absolute_difference_in_changes_between_members_as_percent_of_their_mean_size": null}}}, {"quantity": "shift from free HCOOH's C bonded to H and 2 O, in eV", "methods_and_checks": ["Plane-wave PAW DFT in VASP 6.6.1, as the difference of total energies with and without a core hole, corrected on a surface for the hole's periodic images. Each functional takes the same structure, which r²SCAN+rVV10 in our DFT code relaxed, mostly from a learned potential's proposal. Each element's binding energies are tied to one measured line, so the functionals' agreement on their size shows little, and it's their changes between members that test them. The runs have a frozen core, and on our test molecules r²SCAN's 2p shifts of Al, Si, P and S were on average 6 to 7% larger than all-electron PySCF's, by up to 0.6 eV, and some metals' were off by as large a share or more. A small shift whose initial- and final-state parts nearly cancel can be off by a larger one. A member with unlike atoms of an element gives the sort that its note names. Unless the quantity names an element, that atom can be of another element from one member to the next, as the one that binds comes first. Outside metals each face has its own zero, its vacuum level, so a change of binding energy between faces includes that of their potentials, and spectra wouldn't show it as it stands. Members can differ in their site and coverage, and their own records have the known errors."], "members": [{"member": "Si(100)-(2×1), with one H on each dimer atom", "note": "1s of C in CH3O2, bonded to 2 H and 2 O; counted from free HCOOH's C bonded to H and 2 O", "r²SCAN": -3.13, "HSE06": -3.28, "PBEsol": -3.14}, {"member": "Si(110), with one H on each top Si atom", "note": "1s of C in CH3O2, bonded to 2 H and 2 O; counted from free HCOOH's C bonded to H and 2 O", "r²SCAN": -3.1, "HSE06": -3.24, "PBEsol": -3.09}], "agreement": {"margin": 0.1, "all methods": {"on_each_member's_sign": {"agree": 2, "disagree": 0}, "on_each_pair's_order": {"agree": 0, "disagree": 0, "too_close_to_tell": 1}}, "HSE06 against r²SCAN": {"on_each_member's_sign": {"agree": 2, "disagree": 0}, "on_each_pair's_order": {"agree": 0, "disagree": 0, "too_close_to_tell": 1}, "mean_difference": -0.145, "mean_absolute_difference_as_percent_of_the_mean_size": 4.7, "mean_absolute_difference_in_changes_between_members_as_percent_of_their_mean_size": null}, "PBEsol against r²SCAN": {"on_each_member's_sign": {"agree": 2, "disagree": 0}, "on_each_pair's_order": {"agree": 0, "disagree": 0, "too_close_to_tell": 1}, "mean_difference": 0.0, "mean_absolute_difference_as_percent_of_the_mean_size": 0.3, "mean_absolute_difference_in_changes_between_members_as_percent_of_their_mean_size": null}}}, {"quantity": "shift from free HCOOH's O bonded to H and C, in eV", "methods_and_checks": ["Plane-wave PAW DFT in VASP 6.6.1, as the difference of total energies with and without a core hole, corrected on a surface for the hole's periodic images. Each functional takes the same structure, which r²SCAN+rVV10 in our DFT code relaxed, mostly from a learned potential's proposal. Each element's binding energies are tied to one measured line, so the functionals' agreement on their size shows little, and it's their changes between members that test them. The runs have a frozen core, and on our test molecules r²SCAN's 2p shifts of Al, Si, P and S were on average 6 to 7% larger than all-electron PySCF's, by up to 0.6 eV, and some metals' were off by as large a share or more. A small shift whose initial- and final-state parts nearly cancel can be off by a larger one. A member with unlike atoms of an element gives the sort that its note names. Unless the quantity names an element, that atom can be of another element from one member to the next, as the one that binds comes first. Outside metals each face has its own zero, its vacuum level, so a change of binding energy between faces includes that of their potentials, and spectra wouldn't show it as it stands. Members can differ in their site and coverage, and their own records have the known errors."], "members": [{"member": "Si(100)-(2×1), with one H on each dimer atom", "note": "1s of O in CH3O2, bonded to H and C; counted from free HCOOH's O bonded to H and C", "r²SCAN": -3.13, "HSE06": -3.16, "PBEsol": -3.19}, {"member": "Si(110), with one H on each top Si atom", "note": "1s of O in CH3O2, bonded to H and C; counted from free HCOOH's O bonded to H and C", "r²SCAN": -2.97, "HSE06": -2.98, "PBEsol": -2.99}], "agreement": {"margin": 0.1, "all methods": {"on_each_member's_sign": {"agree": 2, "disagree": 0}, "on_each_pair's_order": {"agree": 1, "disagree": 0}}, "HSE06 against r²SCAN": {"on_each_member's_sign": {"agree": 2, "disagree": 0}, "on_each_pair's_order": {"agree": 1, "disagree": 0}, "mean_difference": -0.02, "mean_absolute_difference_as_percent_of_the_mean_size": 0.7, "mean_absolute_difference_in_changes_between_members_as_percent_of_their_mean_size": 12.5}, "PBEsol against r²SCAN": {"on_each_member's_sign": {"agree": 2, "disagree": 0}, "on_each_pair's_order": {"agree": 1, "disagree": 0}, "mean_difference": -0.04, "mean_absolute_difference_as_percent_of_the_mean_size": 1.3, "mean_absolute_difference_in_changes_between_members_as_percent_of_their_mean_size": 25.0}}}, {"quantity": "shift from the substrate's own line, of a surface atom that the species has changed, in eV", "methods_and_checks": ["Plane-wave PAW DFT in VASP 6.6.1, as the difference of total energies with and without a core hole, corrected on a surface for the hole's periodic images. Each functional takes the same structure, which r²SCAN+rVV10 in our DFT code relaxed, mostly from a learned potential's proposal. Each element's binding energies are tied to one measured line, so the functionals' agreement on their size shows little, and it's their changes between members that test them. The runs have a frozen core, and on our test molecules r²SCAN's 2p shifts of Al, Si, P and S were on average 6 to 7% larger than all-electron PySCF's, by up to 0.6 eV, and some metals' were off by as large a share or more. A small shift whose initial- and final-state parts nearly cancel can be off by a larger one. A member with unlike atoms of an element gives the sort that its note names. Unless the quantity names an element, that atom can be of another element from one member to the next, as the one that binds comes first. Outside metals each face has its own zero, its vacuum level, so a change of binding energy between faces includes that of their potentials, and spectra wouldn't show it as it stands. Members can differ in their site and coverage, and their own records have the known errors."], "members": [{"member": "Si(100)-(2×1), with one H on each dimer atom", "note": "2p3/2 of surface Si bonded to 3 Si, and to O of the species", "r²SCAN": 0.88, "HSE06": 0.89, "PBEsol": 0.79}, {"member": "Si(110), with one H on each top Si atom", "note": "2p3/2 of surface Si bonded to 3 Si, and to O of the species", "r²SCAN": 0.82, "HSE06": 0.82, "PBEsol": 0.73}], "agreement": {"margin": 0.1, "all methods": {"on_each_member's_sign": {"agree": 2, "disagree": 0}, "on_each_pair's_order": {"agree": 0, "disagree": 0, "too_close_to_tell": 1}}, "HSE06 against r²SCAN": {"on_each_member's_sign": {"agree": 2, "disagree": 0}, "on_each_pair's_order": {"agree": 0, "disagree": 0, "too_close_to_tell": 1}, "mean_difference": 0.005, "mean_absolute_difference_as_percent_of_the_mean_size": 0.6, "mean_absolute_difference_in_changes_between_members_as_percent_of_their_mean_size": null}, "PBEsol against r²SCAN": {"on_each_member's_sign": {"agree": 2, "disagree": 0}, "on_each_pair's_order": {"agree": 0, "disagree": 0, "too_close_to_tell": 1}, "mean_difference": -0.09, "mean_absolute_difference_as_percent_of_the_mean_size": 10.6, "mean_absolute_difference_in_changes_between_members_as_percent_of_their_mean_size": null}}}]}